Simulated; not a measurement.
{"material": "amorphous Sn₅₅Zn₂₁Mg₁₇In₇ oxide", "family": "amorphous oxide semiconductors", "design": {"base": "Sn", "second": "Mg", "second_percent": 17, "third": "Zn", "third_percent": 21, "fourth": "In", "fourth_percent": 7}, "nominal_atomic_percent": {"In": 2.71, "Mg": 6.58, "O": 61.32, "Sn": 21.28, "Zn": 8.12}, "method": "One cell of this glass, which learned potentials quenched from the melt and DFT then relaxed. One cell's values scatter about the glass's. Springs kept the hot anions from pairing. So fast a quench leaves more disorder than a real glass has, and the composition may really crystallise or unmix. VASP then calculated the cells in r²SCAN+rVV10 at one k-point, without spin. A cell counts as relaxed if no force is over 0.15 eV/Å. A learned potential proposes how the ions follow a strain or a field, and directions in which it slides are pinned. That can leave one cell's modulus a fifth too high. The moduli are Voigt's averages, an upper bound. Neighbours are counted within 1.32 times the cation's usual distance to its three nearest anions, and their means are over the cations. The mean bond length averages each kind of bond's median. The formation energy is from the elements' crystals and molecules, whose runs had their own cutoff and k-meshes, with no correction. The electrons' responses are plain r²SCAN's. ε∞ is from our DFT code, by perturbation theory on a 3×3×3 mesh, with the cells as VASP had relaxed them. The ions' part of κ is VASP's, with Born charges from a finite field at one k-point. The spectrum is VASP's, of independent electrons on a 3×3×3 mesh, with the empty bands raised by HSE06's shift. Tauc's line is fitted where α is 30,000 to 200,000 per cm, and no gap is given where it ends well below the cells' lowest transitions. The index is at 633 nm, from our DFT code's ε∞, with that spectrum's dispersion.", "check_against_measurements": {"summary": "Against measurements on dense films and bulk glasses of oxides and oxynitrides, this method's mean error, and its root-mean-square error in a change, were: density 1% low and 5% (45 cases); Young's modulus 18% low and 21% (29 cases); index 1% high and 3% (34 cases); dielectric constant κ 3% low and 37% (76 cases); Tauc gap 13% low and 23% (31 cases, and 1 with no value). Over amorphous materials of all sorts, they were 1% high and 2% for 50 bond lengths, and 1% high and 13% for 53 coordination numbers. No formation energy or thermal conductivity was compared. Those cases had ε∞ from VASP's finite field at one k-point, so the index and κ with our DFT code's ε∞ haven't been compared with measurements.", "properties": {"density": {"bar": "met", "least_change_taken_as_resolved": "12%"}, "Young's modulus": {"bar": "missed, with an error in a change of 21% (23% among films), against a bar of 11% and 64% for predicting no change", "least_change_taken_as_resolved": "26%"}, "refractive index": {"bar": "missed, with an error in a change of 4.1% among films, against a bar of 3.5% and 19% for predicting no change", "least_change_taken_as_resolved": "7%"}, "dielectric constant κ": {"bar": "missed, with an error in a change of 37% (45% among films), against a bar of 15% and 90% for predicting no change", "least_change_taken_as_resolved": "57%"}, "mean bond length": {"bar": "missed, with an error in a change of 2.7% among films, against a bar of 2% and 22% for predicting no change", "least_change_taken_as_resolved": "4%"}, "mean coordination number": {"bar": "missed, with an error in a change of 13% (15% among films), against a bar of 10% and 69% for predicting no change", "least_change_taken_as_resolved": "17%"}}}, "atoms_in_the_cell": {"In": 2, "Mg": 7, "O": 62, "Sn": 22, "Zn": 8}, "density_g_per_cm3": 5.844, "youngs_modulus_gpa": 116.353, "mean_coordination": 5.256, "mean_bond_length_angstrom": 2.042, "formation_energy_ev_per_atom": -1.892, "static_dielectric_constant": 12.772, "refractive_index": 2.046, "bulk_modulus_gpa": 111.035, "shear_modulus_gpa": 43.895, "electronic_dielectric_constant": 3.981, "hse06_gap_between_levels_at_gamma_ev": 2.016, "failures": [], "structure_from_the_learned_potential": {"cubic_cell_side_angstrom": 10.892, "positions_angstrom": {"In": [[10.792, 3.502, 0.142], [6.102, 0.326, 7.689]], "Mg": [[6.453, 10.681, 4.82], [0.996, 9.907, 3.117], [2.584, 0.196, 7.424], [1.699, 5.972, 1.744], [6.213, 4.932, 5.829], [2.617, 4.468, 4.516], [10.349, 8.513, 8.833]], "O": [[5.541, 9.18, 3.678], [8.345, 0.872, 1.059], [4.308, 3.937, 5.725], [3.359, 7.638, 5.48], [1.871, 4.081, 0.83], [3.033, 5.784, 3.129], [10.238, 1.597, 6.41], [7.639, 3.017, 9.565], [7.143, 8.838, 1.019], [5.17, 2.162, 0.033], [4.394, 0.501, 4.801], [6.065, 6.706, 6.638], [8.893, 8.915, 2.84], [5.523, 6.678, 2.823], [5.079, 0.038, 1.395], [0.882, 7.382, 7.766], [6.944, 5.469, 9.496], [2.185, 2.17, 6.802], [3.939, 2.991, 2.908], [4.47, 3.993, 8.871], [6.276, 1.738, 6.018], [8.331, 0.184, 5.181], [1.912, 5.002, 6.281], [1.781, 3.984, 8.935], [2.588, 0.994, 0.35], [2.125, 6.685, 10.847], [4.235, 0.811, 8.391], [7.712, 3.952, 6.72], [7.998, 7.591, 4.823], [6.535, 0.099, 9.863], [1.31, 3.444, 3.542], [6.242, 9.526, 6.442], [10.404, 5.687, 4.899], [9.763, 4.324, 1.808], [0.016, 6.814, 2.204], [1.17, 10.322, 6.352], [6.856, 8.195, 8.711], [6.191, 4.174, 4.007], [9.773, 5.09, 10.105], [1.322, 0.812, 8.874], [6.846, 3.551, 1.361], [10.662, 0.308, 3.856], [6.461, 1.298, 3.402], [9.071, 6.44, 7.54], [3.249, 9.111, 7.702], [0.111, 9.955, 1.346], [9.404, 9.138, 7.098], [9.606, 10.407, 9.997], [4.641, 4.999, 0.489], [2.858, 8.917, 2.781], [8.217, 6.306, 2.486], [0.241, 8.618, 4.641], [10.14, 2.2, 9.562], [10.321, 4.075, 7.572], [0.258, 1.759, 1.25], [8.889, 2.871, 4.032], [8.057, 1.001, 7.768], [1.12, 9.209, 9.776], [2.292, 0.569, 2.972], [3.791, 6.514, 8.855], [4.208, 9.25, 10.34], [9.47, 7.811, 10.673]], "Sn": [[5.122, 2.422, 4.503], [4.024, 10.542, 3.038], [2.722, 8.14, 9.414], [0.133, 5.807, 6.837], [2.116, 2.327, 2.091], [3.913, 7.487, 3.642], [3.039, 5.022, 10.164], [10.219, 10.462, 5.654], [8.395, 1.121, 9.709], [9.842, 7.346, 3.877], [6.001, 3.91, 10.353], [0.781, 0.129, 10.665], [7.033, 7.992, 2.889], [9.105, 9.477, 0.893], [8.52, 4.658, 8.47], [3.143, 3.784, 7.375], [0.463, 2.318, 7.892], [6.472, 1.547, 1.482], [4.298, 0.409, 10.352], [7.727, 8.022, 6.866], [9.483, 6.171, 0.89], [8.312, 2.1, 5.953]], "Zn": [[5.689, 6.628, 8.616], [6.204, 9.014, 10.273], [7.849, 4.222, 2.911], [4.928, 4.753, 2.422], [1.752, 8.503, 6.296], [4.707, 8.311, 6.68], [10.453, 4.021, 3.783], [9.651, 1.391, 2.762]]}}, "structure_relaxed_by_dft": {"cubic_cell_side_angstrom": 10.875, "positions_angstrom": {"In": [[10.795, 3.504, 0.13], [6.093, 0.313, 7.672]], "Mg": [[6.44, 10.666, 4.807], [1.003, 9.878, 3.106], [2.595, 0.207, 7.388], [1.695, 5.979, 1.739], [6.205, 4.93, 5.806], [2.596, 4.48, 4.53], [10.322, 8.53, 8.821]], "O": [[5.537, 9.163, 3.676], [8.335, 0.84, 1.061], [4.289, 3.94, 5.709], [3.343, 7.613, 5.472], [1.888, 4.079, 0.839], [3.019, 5.77, 3.126], [10.221, 1.608, 6.395], [7.63, 3.01, 9.541], [7.118, 8.822, 1.029], [5.15, 2.167, 0.037], [4.374, 0.495, 4.812], [6.052, 6.692, 6.628], [8.884, 8.894, 2.838], [5.515, 6.658, 2.838], [5.066, 0.026, 1.385], [0.884, 7.378, 7.778], [6.943, 5.467, 9.498], [2.189, 2.181, 6.781], [3.952, 2.964, 2.877], [4.467, 3.972, 8.873], [6.258, 1.741, 6.012], [8.308, 0.191, 5.17], [1.907, 5.014, 6.293], [1.776, 3.966, 8.936], [2.584, 0.997, 0.352], [2.114, 6.676, 10.824], [4.23, 0.826, 8.37], [7.695, 3.952, 6.709], [7.983, 7.561, 4.812], [6.522, 0.101, 9.853], [1.319, 3.428, 3.552], [6.237, 9.507, 6.421], [10.386, 5.675, 4.895], [9.768, 4.319, 1.804], [0.011, 6.811, 2.196], [1.148, 10.31, 6.374], [6.857, 8.183, 8.701], [6.178, 4.154, 3.998], [9.767, 5.086, 10.074], [1.338, 0.82, 8.86], [6.861, 3.527, 1.349], [10.638, 0.275, 3.842], [6.426, 1.281, 3.391], [9.053, 6.432, 7.523], [3.244, 9.11, 7.68], [0.106, 9.944, 1.342], [9.386, 9.119, 7.072], [9.59, 10.386, 9.965], [4.655, 5.025, 0.489], [2.856, 8.899, 2.775], [8.184, 6.278, 2.462], [0.271, 8.582, 4.642], [10.127, 2.19, 9.547], [10.306, 4.071, 7.559], [0.257, 1.764, 1.251], [8.877, 2.866, 4.021], [8.049, 0.995, 7.749], [1.112, 9.198, 9.77], [2.289, 0.56, 2.967], [3.776, 6.492, 8.823], [4.182, 9.232, 10.313], [9.445, 7.807, 10.661]], "Sn": [[5.102, 2.418, 4.499], [4.026, 10.528, 3.037], [2.699, 8.123, 9.375], [0.125, 5.812, 6.835], [2.118, 2.32, 2.088], [3.905, 7.471, 3.638], [3.041, 5.016, 10.158], [10.196, 10.457, 5.648], [8.382, 1.117, 9.685], [9.832, 7.335, 3.874], [6.001, 3.906, 10.348], [0.778, 0.135, 10.646], [7.024, 7.968, 2.89], [9.08, 9.476, 0.894], [8.507, 4.653, 8.456], [3.144, 3.792, 7.373], [0.47, 2.317, 7.876], [6.464, 1.527, 1.472], [4.285, 0.413, 10.327], [7.712, 8.005, 6.849], [9.46, 6.161, 0.88], [8.295, 2.104, 5.941]], "Zn": [[5.678, 6.62, 8.614], [6.173, 8.981, 10.267], [7.841, 4.217, 2.902], [4.919, 4.743, 2.423], [1.737, 8.491, 6.268], [4.695, 8.296, 6.669], [10.443, 4.016, 3.776], [9.658, 1.397, 2.755]]}}, "run_times": ["r²SCAN response to a field in our DFT code, 4 runs (98 to 101 atoms): 25 to 34 s each on one H100."]}